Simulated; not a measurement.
{"formula": "LiSr3OsO6", "space_group": "R-3c", "property": "lattice thermal conductivity", "of": {"temperature_K": 300}, "method": {"name": "the phonons' Boltzmann equation with three-phonon, four-phonon and isotope scattering but none by spins, and wave-like tunnelling between branches, on forces from r²SCAN", "program": "The DFT code, phono3py 4.13 and FourPhonon 1.3, with our own scripts for the force constants", "known_error": "In our test of r²SCAN near 300 K on 7 crystals with such strongly damped phonons, it was typically a factor of 1.4 from the measured value, and mostly too low. None of those was a metal or a magnet, or held hydrogen."}, "notes": ["The crystal is taken as perfectly ordered, and any mixing of its elements on one kind of site, as in a solid solution, would usually lower the conductivity, and greatly if their masses differ widely.", "The conductivity is a mean over directions, for the perfect lattice as it is at 0 K, whether or not that survives to this temperature.", "The force constants were fitted to the forces in 64 randomly displaced supercells, with Born charges found by perturbation theory with PBEsol+U, on the crystal as relaxed in that, with a U of 2.5 eV on Os.", "The forces are those of the antiferromagnetic state that was calculated, at 0 K. Heat that the spins carry is left out, and so is their scattering of phonons. That scattering would lower the lattice's part, above all where the spins are disordered. In our test at 300 K, MnF₂, MnO and MnTe, and NiO and Fe₂O₃ with a U, came out at 0.7 to 1.4 times their measured conductivities, but Cr₂O₃ at 3.4 times.", "The strongest bonds set the cubic forces' share, which says little of a loosely held atom.", "The carriers' medians are weighted by the heat that each mode carries, and that of the free path needn't be the product of the other two. These medians follow whichever modes still carry the heat, so more scattering can raise them.", "Branches are counted from the lowest at each wavevector.", "The phonons' mesh has 375 wavevectors, and a listed mode's share of the heat is that of all its equivalent wavevectors together. The modes nearest Γ also stand for the longer waves that the mesh misses, so their shares, and those of the lowest frequencies, depend on the mesh.", "Tunnelling between branches is in the conductivity, and is left out of the shares of the heat and of the medians.", "The heat capacity and the diffusivity too are the vibrations' alone.", "Wavevectors q are in the reciprocal axes of the conventional cell.", "The values leave out spin–orbit coupling.", "The remaining notes are on the crystal's structure and ground state.", "With spin–orbit coupling a gap in r²SCAN is usually too narrow, so it needn't be nearer the real one than the gap without.", "The magnetic orders were compared without spin–orbit coupling, which is strong on Os, and can change which is lowest.", "r²SCAN can choose the wrong magnetic order, or give one to a crystal that really has none."], "caution": "Some of these results are doubtful; see the notes after them.", "values": {"conductivity_W_per_m_K": 3.2, "conductivity_by_axis_W_per_m_K": {"a": 3.1, "b": 3.1, "c": 3.4}, "isotopically_pure_conductivity_W_per_m_K": 3.2, "conductivity_in_100_nm_grains_W_per_m_K": 2.5, "conductivity_by_axis_within_one_100_nm_grain_W_per_m_K": {"a": 2.4, "b": 2.4, "c": 2.7}, "frequency_below_which_heat_is_carried_in_100_nm_grains_cm-1": {"50%": 71, "90%": 194}, "percent_of_heat_by_the_lowest_three_branches_in_100_nm_grains": 70, "lattice_thermal_diffusivity_mm2_per_s": 1.3, "isochoric_heat_capacity_MJ_per_m3_K": 2.51, "heat_carriers": {"median_free_path_nm": 24, "median_speed_km_per_s": 2.9, "median_lifetime_ps": 6.4, "percent_of_heat_capacity_that_carries_half_the_heat": 0.7}, "frequency_below_which_heat_is_carried_cm-1": {"50%": 58, "90%": 145}, "percent_of_heat_by_frequency_cm-1": {"0 to 50": 40, "50 to 100": 41, "100 to 150": 9, "150 to 200": 2, "200 to 250": 2, "250 to 300": 1, "over 300": 5}, "percent_of_heat_by_branch": {"1": 20, "2": 27, "3": 30, "4": 4, "5": 2, "6": 2, "7 to 66": 15}, "modes_that_carry_the_most_heat": [{"branch": 3, "at": "q = (1/5, 0, 0)", "equivalent_wavevectors": 6, "frequency_cm-1": 45, "speed_km_per_s": 5.5, "lifetime_ps": 16, "percent_of_heat": 7.6}, {"branch": 2, "at": "q = (1/5, 0, 0)", "equivalent_wavevectors": 6, "frequency_cm-1": 25, "speed_km_per_s": 3.1, "lifetime_ps": 24, "percent_of_heat": 3.6}, {"branch": 3, "at": "q = (0, 1/5, 1/5)", "equivalent_wavevectors": 6, "frequency_cm-1": 53, "speed_km_per_s": 5.1, "lifetime_ps": 10, "percent_of_heat": 3.3}, {"branch": 1, "at": "q = (1/5, 0, 0)", "equivalent_wavevectors": 6, "frequency_cm-1": 22, "speed_km_per_s": 2.7, "lifetime_ps": 27, "percent_of_heat": 3.1}, {"branch": 2, "at": "q = (1/5, 0, 1/5)", "equivalent_wavevectors": 6, "frequency_cm-1": 32, "speed_km_per_s": 3.2, "lifetime_ps": 23, "percent_of_heat": 3.0}, {"branch": 2, "at": "q = (0, 1/5, 1/5)", "equivalent_wavevectors": 6, "frequency_cm-1": 32, "speed_km_per_s": 3.2, "lifetime_ps": 21, "percent_of_heat": 2.7}, {"branch": 3, "at": "q = (0, 0, 1/5)", "equivalent_wavevectors": 2, "frequency_cm-1": 32, "speed_km_per_s": 5.3, "lifetime_ps": 24, "percent_of_heat": 2.7}, {"branch": 3, "at": "q = (1/5, 1/5, 1/5)", "equivalent_wavevectors": 12, "frequency_cm-1": 79, "speed_km_per_s": 4.7, "lifetime_ps": 5.6, "percent_of_heat": 2.5}], "heat_capacity_weighted_anharmonic_linewidth_percent_of_frequency": 4.6, "that_linewidth_without_four_phonon_scattering_percent": 2.9, "cubic_forces_at_classical_thermal_displacements_percent_of_harmonic": 17, "four_phonon_percent_of_heat_carrying_phonons_scattering": 12, "tunnelling_percent_of_conductivity": 14}, "structure": {"cell": {"a": 9.672, "c": 11.131}, "sites": [["Li", "6a", 0, 0, 0.25], ["Sr", "18e", 0.357, 0, 0.25], ["Os", "6b", 0, 0, 0], ["O", "36f", 0.0218, 0.1742, 0.3948]], "relaxed_in": "r²SCAN", "starting_structure": "a guess, made by putting other elements into another crystal's structure, and relaxing or resizing it with learned potentials"}, "ground_state": {"method": "r²SCAN", "program": "dft", "energy_above_hull_meV_per_atom": 0, "magnetic_order": "antiferromagnetic"}, "notes_on_the_results": {"notes": ["The conductivity would be 15% higher without four-phonon scattering, and unchanged in the relaxation-time approximation.", "Our own correction for the longest sound waves, which phono3py's mesh samples poorly, gives 13% of the conductivity.", "The grains' walls are taken to scatter every phonon. The conductivity in grains includes 0.45 W/(m K) of tunnelling, which was calculated again with the walls' scattering added to the modes' widths. The values by axis within one grain include tunnelling.", "Tunnelling isn't calculated again for the mean values without four-phonon scattering and with one isotope of each element, but is held at 0.45 W/(m K).", "By the fitted force constants, the lowest optical mode at Γ is 108 cm⁻¹, with 75% of its kinetic energy on Sr and 20% on Os; and the lowest mode of the waves that double the cell, at q = (0, 1/2, 1), is 71 cm⁻¹, moving the atoms mostly perpendicular to c, with 46% of its kinetic energy on Sr, 39% on Os and 14% on O. A mode can be low because its atoms are heavy, so these shares needn't show which atom is held most loosely.", "At 300 K its phonons are strongly damped. Heat then also shifts their frequencies, which is left out, and can change the value by a third or more.", "A separate calculation of its harmonic spectrum, by frozen waves, found no imaginary mode at its own wavevectors.", "The remaining notes are on the crystal's structure and ground state.", "Without a U, the gap in r²SCAN of a compound with moments on an open d shell can be several times too narrow."]}, "run_times": {"this_property": ["Drawing of randomly displaced supercells: 3 s on 4 vCPUs (AMD EPYC).", "r²SCAN single point, 68 runs (spin-polarised): from 17 s (88 atoms, 4 k-points) to 1.7 min (88 atoms, 2×2×2 k-mesh) on 16 vCPUs (Intel Xeon), summing to 58 min.", "PBEsol+U single point (22 atoms, 32 k-points, spin-polarised): 15 s on 4 vCPUs (Intel Xeon).", "PBEsol+U single point (22 atoms, 128 k-points, spin-polarised): 15 s on 16 vCPUs (Intel Xeon).", "PBEsol+U relaxation (22 atoms, 32 k-points, spin-polarised, 6 steps): 12 s on 16 vCPUs (Intel Xeon).", "PBEsol+U single point with band energies, 4 runs (22 atoms, 128 k-points, spin-polarised): from 11 s (bands at 4 k-points) to 25 s (bands at 55 k-points) on 16 vCPUs (Intel Xeon), summing to 67 s.", "PBEsol+U DFPT permittivity and Born charges with their ground state (22 atoms, 108 k-points, further k-points of its own for the field's response, spin-polarised): 80 s on 16 vCPUs (Intel Xeon).", "phono3py and FourPhonon, phonon Boltzmann transport with three-phonon scattering and randomly sampled four-phonon processes, after a fit of force constants to given forces (22 atoms, 375 three-phonon q-points): 4.0 min on 16 vCPUs (AMD EPYC).", "Together these used 17 vCPU-hours."]}}